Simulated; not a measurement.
{"property": "core-level binding energies and their shifts (XPS)", "surface": "Ru(0001), with a full layer of H in fcc hollows", "species": "IMe (1,3-dimethylimidazol-2-ylidene), adsorbed whole. 1 of its C is bonded to 1 Ru of the surface.", "structure_from": "r²SCAN+rVV10 in our DFT code relaxed it, after a search with a learned potential. It's the lowest structure found in which the adsorbate stays whole, but the search also met a lower product of a reaction. In that functional it lies at -1.19 eV from the clean slab and the free adsorbate.", "series": ["Core levels after adsorption of IMe on Ru(0001), changing how the surface is ended"], "slab": "The slab was cut from the bulk crystal, with 4 atomic layers. The lowest 2 are held at the bulk's places. Here its cell has 64 Ru, 24 H, 5 C and 2 N in all, on 1.01 nm², which makes 0.99 of the added species per nm².", "definition": "A binding energy is the energy that takes one electron out of that atom's core shell, with the other electrons relaxed and the nuclei held, as in the main line of an X-ray photoelectron spectrum (XPS). It counts from the Fermi level. For a shift from a gas, the clean face's work function is added. A shift is this line less the other, so that a positive one is a higher binding energy. Its initial-state part is the change in the depth of the shell's Kohn–Sham level without a hole, and its final-state part is the rest, which is negative where the hole is better screened. Satellites, multiplets and vibrations are left out.", "method": "Plane-wave PAW DFT in VASP 6.6.1, in r²SCAN, RPBE and PBEsol, all on that one structure, with a cutoff of 450 eV, real-space projectors, Gaussian smearing of 0.15 eV, a shifted 3×3 mesh, and the Coulomb kernel cut off across the vacuum. The PAW files are Ru, H, C and N_GW. Each energy is the difference of two self-consistent total energies, with and without the hole (ΔSCF). The hole is spherical and has no spin, and the rest of the core is frozen. The runs have no spin. The electron goes to the Fermi level. Our own classical correction, for a charge and its mirror image with the calculated dipole, takes out the repulsion of the hole's periodic images. Charges are Bader's, from critic2, and count the hole's own. They're only a rough guide to a shift, since a hole makes its atom's basin swell, and the border between two atoms of one element moves easily. So a species' gain of Bader electrons overstates what the hole draws from the slab, most of all where its atom is bonded to the surface. A bond here is a distance within about 0.4 Å of the sum of two covalent radii.", "scale": "The calculation gives only differences, so each functional is made to match one measured line of each element, which no shift depends on: C 1s at 290.84 eV in CH4 gas (as given by Wang and Chong, 2025); N 1s at 405.52 eV in NH3 gas (as given by Jana and Herbert, 2023); Ru 3d5/2 at 280 eV from the Fermi level in ruthenium (as given by the X-Ray Data Booklet).", "known_errors": "Our lab check was on faces of metals, clean and with atoms or small molecules. r²SCAN missed 19 measured shifts of the substrate's own top atoms by 0.07 eV on average, or 20% of their mean size (RPBE by 0.06 eV and PBEsol by 0.06 eV), and by 0.1 at most, and had the right sign in 15 of the 15 of 0.2 eV or more. It missed 34 binding energies by 0.20 eV on average, or 0.05% (RPBE by 0.26 eV and PBEsol by 0.27 eV), and by 0.7 at most. In a change of those from one species or surface to another it missed by 0.29 eV, or 23% of the changes' mean size. That met our own marks. It had no case like this one, with such a species on this sort of substrate, so these values' errors may be larger. On the molecules by which we chose the PAW files, r²SCAN's shifts differed on average from those of all-electron PySCF, whose whole core relaxes, by 0.05 eV for C (1%; 10 molecules; 0.03 eV in the final-state part alone), 0.04 eV for N (1%; 8 molecules; 0.02 eV in the final-state part alone) and 0.34 eV for Ru (5%; 3 molecules; 0.07 eV in the final-state part alone). In tests on Al, Cu or Ru, a line moved by 0.02 eV on average and 0.07 at most with the holes twice as far apart, at the same coverage (6 holes, in PBEsol); by 0.01 eV on average and 0.02 at most with a finer k-mesh (6 holes, in PBEsol); by 0.04 eV on average and 0.14 at most with a cutoff of 600 eV and exact projectors (6 holes, in r²SCAN). At the top of a tall species the holes' distance moved one by 0.11 eV. No thicker slab of a metal was tested. No shift of a surface species from a free molecule was checked against measurements, and such a one also has the error of the face's vacuum level. The lines are for this coverage, and include the field of the species in the other cells. In three PBEsol tests outside metals, a quarter of the coverage moved a line by 0.14 to 0.37 eV, or 14 to 27% of the species' change to the vacuum level. A line also depends on its structure: bonds 0.02 Å shorter moved one molecule's Hf 4f by 0.22 eV.", "substrate": {"about": "Its own lines are of a hole in a supercell of 96 atoms of the bulk crystal, at the slab's calculated lattice. The scales' crystals have lattices of their own, so even a pure metal's line can differ a little from the one that sets its scale.", "binding_energy_eV": {"Ru 3d5/2": {"r²SCAN": 279.99, "RPBE": 280.0, "PBEsol": 279.99}}, "clean_face's_work_function_eV": {"r²SCAN": 5.0, "RPBE": 4.84, "PBEsol": 5.03}, "work_function_with_the_species_in_r²SCAN_eV": 3.22}, "lines": [{"line": "C 1s", "atom": "C1", "which_is": "C in IMe, bonded to 2 N, and to Ru of the surface", "atoms_like_it_with_itself": 1, "bond_lengths_ang": {"N": [1.38, 1.38], "surface Ru": [2.06]}, "height_over_the_clean_face's_outermost_heavy_atom_ang": 2.7, "binding_energy_eV": {"r²SCAN": 286.01, "RPBE": 285.94, "PBEsol": 286.1}, "shifts": [{"from": "free IMe's C bonded to 2 N", "eV": {"r²SCAN": 0.97, "RPBE": 0.83, "PBEsol": 0.94}, "initial-state_part_in_r²SCAN_eV": 3.58, "final-state_part_in_r²SCAN_eV": -2.61}], "in_r²SCAN": {"bader_charge_without_and_with_the_hole_e": [0.88, -0.1], "species'_gain_of_bader_electrons_with_the_hole": 0.82, "correction_for_the_hole's_images_already_included_eV": -0.04}}, {"line": "N 1s", "atom": "N2", "which_is": "N in IMe, bonded to 3 C", "atoms_like_it_with_itself": 2, "bond_lengths_ang": {"C": [1.38, 1.38, 1.45]}, "height_over_the_clean_face's_outermost_heavy_atom_ang": 3.6, "doubt": "With a hole in every cell the work function is under 2 eV, so the species probably draws too many electrons. In one such test, putting the holes twice as far apart cut those by 30%, and the line by 0.11 eV.", "binding_energy_eV": {"r²SCAN": 400.73, "RPBE": 400.69, "PBEsol": 400.8}, "shifts": [{"from": "free IMe's N bonded to 3 C", "eV": {"r²SCAN": -0.07, "RPBE": -0.2, "PBEsol": -0.14}, "initial-state_part_in_r²SCAN_eV": 2.13, "final-state_part_in_r²SCAN_eV": -2.2}], "in_r²SCAN": {"bader_charge_without_and_with_the_hole_e": [-1.32, -1.21], "species'_gain_of_bader_electrons_with_the_hole": 0.64, "correction_for_the_hole's_images_already_included_eV": -0.09}}, {"line": "C 1s", "atom": "C3", "which_is": "C in IMe, bonded to 3 H and N", "atoms_like_it_with_itself": 2, "bond_lengths_ang": {"H": [1.09, 1.09, 1.09], "N": [1.45]}, "height_over_the_clean_face's_outermost_heavy_atom_ang": 3.3, "doubt": "With a hole in every cell the work function is under 2 eV, so the species probably draws too many electrons. In one such test, putting the holes twice as far apart cut those by 30%, and the line by 0.11 eV.", "binding_energy_eV": {"r²SCAN": 286.21, "RPBE": 286.19, "PBEsol": 286.12}, "shifts": [{"from": "free IMe's C bonded to 3 H and N", "eV": {"r²SCAN": -0.53, "RPBE": -0.63, "PBEsol": -0.58}, "initial-state_part_in_r²SCAN_eV": 1.49, "final-state_part_in_r²SCAN_eV": -2.02}], "in_r²SCAN": {"bader_charge_without_and_with_the_hole_e": [0.36, -0.74], "species'_gain_of_bader_electrons_with_the_hole": 0.42, "correction_for_the_hole's_images_already_included_eV": -0.09}}, {"line": "C 1s", "atom": "C4", "which_is": "C in IMe, bonded to H, C and N", "atoms_like_it_with_itself": 2, "bond_lengths_ang": {"H": [1.07], "C": [1.34], "N": [1.38]}, "height_over_the_clean_face's_outermost_heavy_atom_ang": 4.9, "doubt": "With a hole in every cell the work function is under 2 eV, so the species probably draws too many electrons. In one such test, putting the holes twice as far apart cut those by 30%, and the line by 0.11 eV. The hole draws much of an electron from the slab, although it lies over 4 Å above the surface. That state may be weak in a spectrum, whose main line would then lie higher.", "binding_energy_eV": {"r²SCAN": 285.95, "RPBE": 285.87, "PBEsol": 285.94}, "shifts": [{"from": "free IMe's C bonded to H, C and N", "eV": {"r²SCAN": 0.07, "RPBE": -0.07, "PBEsol": 0.0}, "initial-state_part_in_r²SCAN_eV": 1.86, "final-state_part_in_r²SCAN_eV": -1.79}], "in_r²SCAN": {"bader_charge_without_and_with_the_hole_e": [0.39, -0.84], "species'_gain_of_bader_electrons_with_the_hole": 0.7, "correction_for_the_hole's_images_already_included_eV": -0.11}}, {"line": "Ru 3d5/2", "atom": "Ru5", "which_is": "surface Ru bonded to 3 H and 9 Ru, and to C of the species", "atoms_like_it_with_itself": 1, "bond_lengths_ang": {"H": [1.74, 1.77, 1.77], "Ru": "2.77 to 3.19", "species C": [2.06]}, "height_over_the_clean_face's_outermost_heavy_atom_ang": 0.7, "binding_energy_eV": {"r²SCAN": 279.98, "RPBE": 279.96, "PBEsol": 279.91}, "shifts": [{"from": "the substrate's own line", "eV": {"r²SCAN": -0.01, "RPBE": -0.03, "PBEsol": -0.08}, "initial-state_part_in_r²SCAN_eV": -0.18, "final-state_part_in_r²SCAN_eV": 0.17}], "in_r²SCAN": {"bader_charge_without_and_with_the_hole_e": [0.35, 0.02], "correction_for_the_hole's_images_already_included_eV": 0.0}}], "agreement_of_the_functionals": {"shifts_whose_sign_they_agree_on": 2, "shifts_whose_sign_they_disagree_on": 0, "other_shifts_within_0.1_eV_of_zero_in_one_or_more": 3, "their_mean_span": "0.11 eV, or 34% of the shifts' mean size"}, "clean_face's_top_atoms'_binding_energies_in_r²SCAN_eV": ["Ru bonded to 3 H and 9 Ru, 0.0 Å deep: 279.77", "Ru bonded to 12 Ru, 2.1 Å deep: 280.10"], "structure": {"about": "In Å, with z along the outward normal. The atoms with lines are numbered, and the rest of the species and the slab's nearest atoms follow.", "cell_ang": [[10.788, 0.0, 0.0], [-5.394, 9.343, 0.0], [0.0, 0.0, 23.0]], "atoms": ["C1 0.00 0.00 0.00", "N2 -0.23 -1.04 0.87", "C3 0.53 2.44 0.54", "C4 0.08 0.69 2.17", "Ru5 0.01 -0.05 -2.06", "C -0.45 -2.44 0.57", "C -0.19 -0.63 2.18", "N 0.20 1.06 0.86", "H -0.68 -2.95 1.51", "H -1.28 -2.57 -0.12", "H 0.44 -2.88 0.13", "H -0.35 -1.32 3.00", "H 0.20 1.39 2.98", "H -0.30 2.93 0.03", "H 0.73 2.95 1.48", "H 1.41 2.49 -0.09", "H -0.01 1.65 -1.70", "H -1.47 -0.90 -1.62", "H 1.48 -0.93 -1.59", "H 0.02 -3.20 -1.84", "H 1.35 3.89 -1.76", "H -2.71 -3.17 -1.74", "H -1.34 3.86 -1.74", "H 2.73 1.51 -1.74", "Ru -1.36 -2.37 -2.78", "Ru 1.36 2.29 -2.78", "Ru 2.70 -0.05 -2.76", "Ru 1.37 -2.37 -2.77", "Ru -2.69 -0.05 -2.75", "Ru -1.35 2.30 -2.77", "H 2.71 -3.16 -1.73", "H -2.70 1.52 -1.73", "Ru 0.01 -1.57 -4.86", "Ru -1.32 0.72 -4.86", "Ru 1.33 0.72 -4.86", "Ru 0.00 4.64 -2.77", "H 1.36 -5.49 -1.72", "H -1.34 -5.48 -1.71", "Ru 0.00 -4.74 -2.78"]}, "run_times": ["the ground state of a slab in VASP, in PBEsol and then RPBE and then r²SCAN (95 atoms): 1,249 s on 16 vCPUs (AMD EPYC).", "a core hole of a slab in VASP, in PBEsol and then RPBE and then r²SCAN, 5 runs (95 atoms): 1,000 to 2,109 s each on 16 vCPUs (AMD EPYC, Intel Xeon)."]}